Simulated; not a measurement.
{"formula": "Al2Si2O5(OH)4", "space_group": "Cc", "property": "electric field gradients and quadrupole couplings", "method": {"name": "r²SCAN+rVV10", "program": "dft", "known_error": "In our tests on 74 crystals, 83 quadrupole couplings of various elements lay typically 10% from the measured ones, and within 25% four times in five, though small ones can be far off."}, "notes": ["The gradients are for atoms at rest. Vzz is the tensor's principal value of largest size. A coupling is the size of eQVzz/h, for the isotope's tabulated quadrupole moment Q (Stone, IAEA, INDC(NDS)-0833, 2021). A site's number counts its element's sites in the structure's order.", "Our tests had no ²H. Where water or a CH₃, NH₃ or NH₄ group turns, a measured coupling is an average, and can be far smaller.", "The remaining notes are on the crystal's structure and ground state.", "The gap in r²SCAN+rVV10 is typically 20 to 30% too narrow, by our tests."], "caution": "Some of these results are doubtful; see the notes after them.", "values": {"sites": {"Al1": {"Vzz_1e21_V_per_m2": 0.78, "asymmetry": 0.97, "isotope": "27Al", "quadrupole_coupling_size_MHz": 2.76, "highest_NQR_line_MHz": 0.734}, "Al2": {"Vzz_1e21_V_per_m2": 0.8, "asymmetry": 0.65, "Vzz_axis": "at 71° to its shortest bond (to O)", "isotope": "27Al", "quadrupole_coupling_size_MHz": 2.85, "highest_NQR_line_MHz": 0.8}, "H1": {"Vzz_1e21_V_per_m2": 4.17, "asymmetry": 0.05, "isotope": "2H", "quadrupole_coupling_size_MHz": 0.288, "highest_NQR_line_MHz": 0.22}, "H2": {"Vzz_1e21_V_per_m2": 4.05, "asymmetry": 0.05, "isotope": "2H", "quadrupole_coupling_size_MHz": 0.28, "highest_NQR_line_MHz": 0.214}, "H3": {"Vzz_1e21_V_per_m2": 4.41, "asymmetry": 0.05, "isotope": "2H", "quadrupole_coupling_size_MHz": 0.305, "highest_NQR_line_MHz": 0.233}, "H4": {"Vzz_1e21_V_per_m2": 4.36, "asymmetry": 0.05, "isotope": "2H", "quadrupole_coupling_size_MHz": 0.302, "highest_NQR_line_MHz": 0.23}, "Si1": {"Vzz_1e21_V_per_m2": -1.11, "asymmetry": 0.81}, "Si2": {"Vzz_1e21_V_per_m2": -0.98, "asymmetry": 0.81}, "O1": {"Vzz_1e21_V_per_m2": 11.7, "asymmetry": 0.6, "isotope": "17O", "quadrupole_coupling_size_MHz": 7.22, "highest_NQR_line_MHz": 2.04}, "O2": {"Vzz_1e21_V_per_m2": 8.32, "asymmetry": 0.15, "isotope": "17O", "quadrupole_coupling_size_MHz": 5.15, "highest_NQR_line_MHz": 1.54}, "O3": {"Vzz_1e21_V_per_m2": 7.37, "asymmetry": 0.71, "isotope": "17O", "quadrupole_coupling_size_MHz": 4.56, "highest_NQR_line_MHz": 1.27}, "O4": {"Vzz_1e21_V_per_m2": 12.7, "asymmetry": 0.54, "isotope": "17O", "quadrupole_coupling_size_MHz": 7.83, "highest_NQR_line_MHz": 2.24}, "O5": {"Vzz_1e21_V_per_m2": 12.1, "asymmetry": 0.58, "isotope": "17O", "quadrupole_coupling_size_MHz": 7.51, "highest_NQR_line_MHz": 2.13}, "O6": {"Vzz_1e21_V_per_m2": 12.7, "asymmetry": 0.43, "isotope": "17O", "quadrupole_coupling_size_MHz": 7.83, "highest_NQR_line_MHz": 2.27}, "O7": {"Vzz_1e21_V_per_m2": 5.41, "asymmetry": 0.98, "isotope": "17O", "quadrupole_coupling_size_MHz": 3.35, "highest_NQR_line_MHz": 0.89}, "O8": {"Vzz_1e21_V_per_m2": 5.42, "asymmetry": 0.98, "isotope": "17O", "quadrupole_coupling_size_MHz": 3.36, "highest_NQR_line_MHz": 0.891}, "O9": {"Vzz_1e21_V_per_m2": 7.37, "asymmetry": 0.72, "isotope": "17O", "quadrupole_coupling_size_MHz": 4.56, "highest_NQR_line_MHz": 1.27}}}, "structure": {"cell": {"a": 5.115, "b": 8.864, "c": 14.312, "beta": 94.86}, "sites": [["Al", "4a", 0, 0.089, 0], ["Al", "4a", 0.0064, 0.2464, 0.4992], ["H", "4a", 0.1407, 0.2398, 0.8669], ["H", "4a", 0.1181, 0.078, 0.3676], ["H", "4a", 0.0774, 0.4849, 0.4144], ["H", "4a", 0.4278, 0.1729, 0.5793], ["Si", "4a", 0.39, 0.1038, 0.1908], ["Si", "4a", 0.4023, 0.4322, 0.1914], ["O", "4a", 0.1141, 0.0783, 0.435], ["O", "4a", 0.1243, 0.4891, 0.2231], ["O", "4a", 0.1314, 0.0425, 0.238], ["O", "4a", 0.1722, 0.3942, 0.4323], ["O", "4a", 0.1749, 0.2342, 0.9341], ["O", "4a", 0.3326, 0.2668, 0.5742], ["O", "4a", 0.333, 0.1153, 0.0787], ["O", "4a", 0.4067, 0.4236, 0.0792], ["O", "4a", 0.4595, 0.2668, 0.238]], "relaxed_in": "r²SCAN+rVV10", "starting_structure": "a measured one from the Crystallography Open Database"}, "ground_state": {"method": "r²SCAN+rVV10", "program": "dft", "energy_above_hull_meV_per_atom": 9, "magnetic_order": "none"}, "notes_on_the_results": {"notes": ["By Löwdin's projections, Al1's p orbital along the axis of Vzz holds 0.40 electrons, and the two across it 0.40 each on average; Al2's p orbital along the axis of Vzz holds 0.39 electrons, and the two across it 0.40 each on average. These counts move charge from anions to cations, so they compare only between sites with like neighbours, and to about 0.03 electron. In our tests an imbalance of under 0.2 electron followed the gradient poorly.", "Where the asymmetry is near 1, Vzz's sign and axis say little."]}, "run_times": {"this_property": ["r²SCAN+rVV10 single point with electric field gradients (34 atoms, 120 k-points): 15 s on 16 vCPUs (AMD EPYC).", "r²SCAN+rVV10 single point (34 atoms, 120 k-points): 24 s on 16 vCPUs (AMD EPYC).", "Together these used 10 vCPU-minutes."]}}